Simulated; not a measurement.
{"property": "adsorption energy", "adsorbate": "NH2", "adsorbate_name": "amino radical", "adsorbate_formula": "H2N", "surface": "TiN(111), with a full layer of NH in the places of the next N", "series": ["Adsorption of NHx on TiN(111), with a full layer of NH in the places of the next N, changing the number of H", "Adsorption of the radicals CH3, NH2, OH and F on TiN(111), with a full layer of NH in the places of the next N, changing the element", "Adsorption of NH2 on NHx-ended nitrides, changing the nitride", "Adsorption of NH2 on TiN(111), changing how the surface is ended"], "definition": "The energy of the slab with one adsorbate, less those of the relaxed clean slab and the free adsorbate, so that a negative one means binding. It has no zero-point, thermal or spin–orbit term.", "method": "Plane-wave PAW DFT, with a dipole correction and Gaussian smearing of 0.2 eV, extrapolated to none. r²SCAN+rVV10 relaxed the slabs at a cutoff of 570 eV with a shifted 2×2 mesh, and their energies are single points with a shifted 3×3 mesh. rev-vdW-DF2, vdW-DF2 and RPBE each relaxed the lowest structure and its references again, with no search of its own (so a looser form may be lower in it) and with the slab scaled to its own lattice, at 510 eV (570 for vdW-DF2). The free adsorbate is in a box, at Γ with 0.01 eV of smearing. The DFT code's cutoffs are the middle of a smooth edge, and its single points have its search for lower electronic states. The slab's runs have no spin, and that with the adsorbate was tested for a magnetic state.", "slab": "The slab was cut from the bulk crystal, with 7 atomic layers, of which 4 are Ti. The lowest 3 are held at the bulk's places. A held layer of O covers its back. Its cell has 48 Ti, 48 N, 12 H and 12 O, and one adsorbate on one side, which is 1.08 per nm².", "search": "The learned potential PET-MAD with D3 and another learned potential proposed poses from 208 starts and 24 further moves. DFT took a few steps in 11 trials, and went on to relax 4. The search was for the whole molecule, and didn't look for its reactions, whose products may lie much lower. Starts were put in contact, so a barrier may lie between the gas and a structure here.", "known_errors": "This sort of face wasn't checked against measurements. On others r²SCAN+rVV10 mostly bound small adsorbates too strongly, with mean errors of 23% for atoms, radicals and CO on bare metals, 31% for other molecules there and 41% on bare conducting compounds. Against the RPA on its own structures, on Cu, Ru, Mo and TiN, r²SCAN+rVV10 bound molecules more strongly by 0.42 eV on average (44%, in 38 cases), and atoms and radicals by 0.45 eV (12%, in 17). rev-vdW-DF2 did so by 21% and 13%. In 70 random cases, two searches that were at least as thorough as this one differed by over 0.05 eV in five (by up to 1.2 eV, or about 50%), and in a sixth only one of them found a minimum with the molecule whole. So a lower structure is missed in a few per cent or more. In 25 cases, 1.3 to 2 times the area moved the energy by 0.02 eV on average (1%), and 0.19 at most. On ten metallic faces two more held layers moved CO's and O's energies by 0.06 eV on average (2%), and by 0.13 at most.", "notes": ["The full, ordered layer is an idealised ending."], "adsorption_energy_eV": {"r²SCAN+rVV10": -1.74, "rev-vdW-DF2": -1.71, "vdW-DF2": -2.22, "RPBE": -1.64}, "agreement": "The 4 functionals agree on the sign. They span 0.58 eV, or 33% of r²SCAN+rVV10's value.", "lower_product_from_another_start": {"about": "So in r²SCAN+rVV10 the whole adsorbate is at best metastable. The barrier to this wasn't calculated and may be high, and other products may lie lower.", "binding": "It has become NH3 (with H from the slab, with no bond to the surface). Within the slab 1 N–H bond opened.", "energy_from_the_same_zero_eV": {"r²SCAN+rVV10": -2.29, "rev-vdW-DF2": -2.35, "vdW-DF2": -2.29, "RPBE": -2.15}}, "in_r²SCAN+rVV10": {"geometry": {"about": "A bond here is a distance within 0.4 Å of the sum of two covalent radii, or 0.3 Å with H.", "binding": "Its N is bonded to 1 Ti of the surface. Within the slab 3 Ti–N bonds opened.", "bonds_to_the_surface": {"adsorbate N (which had bonds to 2 H) to surface Ti (which had 6 N among its neighbours)": {"ang": [1.92], "bond_index_ICOBI": [1.02]}}, "height_of_its_lowest_N_over_the_outermost_N_ang": 2.6, "its_most_changed_bonds_free_and_adsorbed_ang": {"N–H": [[1.026, 1.011], [1.026, 1.011]]}, "angles_free_and_adsorbed_deg": {"at its bonded N": [[102.8], [108.8]]}, "largest_move_in_the_slab_but_for_H_ang": {"Ti": 1.79}, "shortest_distance_to_its_periodic_images_ang": 8.95}, "parts_of_the_energy_eV": {"straining_the_slab": 2.86, "straining_the_adsorbate": 0.03, "joining_the_two_in_those_shapes": -4.63}, "rVV10's_term_within_the_whole_eV": 0.0, "bader_charges_e": {"net_on_the_adsorbate's_atoms": -0.57, "at_its_closest_bonds_before_and_after": {"adsorbate N (which had bonds to 2 H)": [-0.67, -1.3], "surface Ti (which had 6 N among its neighbours)": [2.0, 2.13]}}, "dipole_of_the_free_adsorbate_debye": 1.77, "work_function_clean_and_covered_eV": [2.49, 2.34], "d_band_centre_of_the_clean_site_from_the_fermi_level_eV": {"Ti": 1.08}, "moments_muB": {"free_adsorbate": 1.0, "clean_slab": 0.0, "slab_with_the_adsorbate": 0.0, "of_which_on_the_adsorbate_by_hirshfeld": 0.0}, "vibrations": {"about": "Harmonic and unscaled. The slab is fixed but for atoms bonded to the adsorbate (unless 6.5 or more times as heavy as their partner), so some modes are partly the slab's. The zero-point change is with all of it fixed. The adsorbed list has only modes with over 12% of their kinetic energy on the adsorbate. Modes against the surface are rough, and those under 100 cm⁻¹ aren't listed.", "free_per_cm": [3455, 3361, 1531], "adsorbed_per_cm": [3617, 3520, 1515, 661, 476, 360, 305, 210, 131, 131], "change_of_zero_point_energy_on_adsorption_eV": 0.12}, "structure": {"about": "In Å, from the slab's nearest atom, with z along the outward normal.", "cell_ang": [[10.347, 0.0, 0.0], [-5.174, 8.961, 0.0], [0.0, 0.0, 27.0]], "adsorbate": ["N 0.02 0.03 1.91", "H 0.71 -0.42 2.50", "H -0.70 0.43 2.50"], "nearest_atoms_of_the_slab": ["Ti 0.00 0.00 0.00", "H -1.22 2.11 0.26", "H 2.44 0.00 0.26", "H -1.23 -2.13 0.25", "N -0.93 1.57 -0.55", "N 1.83 -0.02 -0.55", "N -0.92 -1.60 -0.56", "H 1.71 -3.02 0.29", "H -3.46 -0.03 0.29", "H 1.70 2.94 0.29", "N 0.87 1.50 -3.04", "N -1.77 -0.02 -3.04", "N 0.87 -1.54 -3.04"]}}, "as_the_other_functionals_relaxed_it": {"rev-vdW-DF2": {"lattice_longer_by_percent": 0.1, "bond_from_its_N_to_Ti_ang": 1.92}, "vdW-DF2": {"lattice_longer_by_percent": 2.5, "bond_from_its_N_to_Ti_ang": 1.95}, "RPBE": {"lattice_longer_by_percent": 1.2, "bond_from_its_N_to_Ti_ang": 1.94}}, "orbital_levels_from_the_vacuum_eV": {"about": "An empty level within 1.2 eV of the vacuum is left out.", "r²SCAN+rVV10": {"free_adsorbate": {"highest_filled": -7.51, "lowest_empty": -3.56}}}, "runs_below": "They are those on the slab with its adsorbate, and any that ran out of memory. The references' had like inputs, and are left out with their warnings. The first steps were stopped after six on purpose, which the DFT code can call a failure.", "run_times": ["relaxations with a learned potential, and not DFT (123 atoms): 24 s on one shared H100.", "search for poses with the learned potential PET-MAD-S 1.6.0 and D3 (123 atoms): 1,089 s on 16 vCPUs (AMD EPYC).", "r²SCAN+rVV10 first steps from several poses in the DFT code, 3 runs (123 atoms): 653 to 1,026 s each on 8 vCPUs (AMD EPYC).", "r²SCAN+rVV10 relaxation (123 atoms): 603 s on 8 vCPUs (AMD EPYC).", "r²SCAN+rVV10 forces at displaced structures, for vibrations, in the DFT code (123 atoms): 1,592 s on 8 vCPUs (Intel Xeon).", "r²SCAN+rVV10 single point (123 atoms): 971 s on 16 vCPUs (AMD EPYC).", "r²SCAN+rVV10 single point (123 atoms): 364 s on 8 vCPUs (AMD EPYC).", "rev-vdW-DF2 relaxation, 2 runs (123 atoms): 177 to 430 s each on 8 vCPUs (AMD EPYC, Intel Xeon).", "rev-vdW-DF2 single point, 2 runs (123 atoms): 118 to 137 s each on 8 vCPUs (AMD EPYC).", "vdW-DF2 relaxation, 2 runs (123 atoms): 271 to 535 s each on 8 vCPUs (AMD EPYC, Intel Xeon).", "vdW-DF2 single point, 2 runs (123 atoms): 147 to 204 s each on 8 vCPUs (AMD EPYC, Intel Xeon).", "RPBE relaxation, 2 runs (123 atoms): 278 to 322 s each on 8 vCPUs (AMD EPYC).", "RPBE single point, 2 runs (123 atoms): 134 to 136 s each on 8 vCPUs (AMD EPYC)."]}